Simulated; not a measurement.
{"formula": "CsPuBS4", "space_group": "P-1", "property": "magnetic ground state among collinear orders", "method": {"name": "r²SCAN", "program": "dft", "known_error": "On compounds of Ce, Yb and the actinides in our tests, it told rightly whether a magnet has a net moment or is an antiferromagnet in 29 of 41, and gave moments to 30 of 43 that have no magnetic order."}, "notes": ["The moments are spins alone, and a site's is that within a sphere whose radius is about 0.4 of its atom's shortest bond.", "A label such as S2 counts that element's sites, in the structure's order.", "The values with spin–orbit coupling rest on a further run, with no atom moved and the spins started along c. All the others leave it out. A small change in an actinide's spin doesn't show that the coupling matters little.", "A partly filled 5f shell has several states in r²SCAN, and a calculation can end in one that is up to 0.1 eV per atom above the lowest, with another gap and another ranking of the magnetic orders. An order of the 5f electrons can distort a crystal far more here than it really does: in our tests it strained a cubic one by 3.5%.", "The moments on plutonium are the spins alone, without the orbital moment, which opposes the spin and is usually as large or larger. The real moments on plutonium, and their order, may be quite different, or they may vanish. With five 5f electrons plutonium's real moment is about 1 μB at most, and with six it is zero, so a larger spin here doesn't mean a larger real moment.", "r²SCAN puts the filled 5f levels of plutonium too high and the empty ones too low, so the real gap may be much wider than r²SCAN's."], "caution": "Some of these results are doubtful; see the notes after them.", "values": {"magnetic_order": "antiferromagnetic", "kind_of_order_is_decided_in_this_method": true, "net_moment_μB_per_formula_unit": 0.0, "site_moments_μB": {"Pu": [4.05, -4.05], "S2": [0.04, -0.04], "S4": [0.04, -0.04]}, "with_spin_orbit": {"sizes_of_spin_moments_μB": {"Pu": 3.83}}, "without_it_on_the_same_k_points": {"sizes_of_spin_moments_μB": {"Pu": 4.05}}, "list_of_orders_from_another_structure_or_filling": [{"order": "the ground state's order (spins opposed in half of the Pu–Pu pairs at 4.23 Å, half at 4.84 Å, all at 6.09 Å, all at 6.49 Å and half at 8.66 Å)", "energy_meV_per_magnetic_atom": -51}, {"order": "spins opposed in half of the Pu–Pu pairs at 4.23 Å, half at 4.84 Å, none at 6.09 Å, all at 6.49 Å and half at 8.66 Å", "energy_meV_per_magnetic_atom": -50}, {"order": "parallel spins", "energy_meV_per_magnetic_atom": 0}, {"order": "spins opposed in none of the Pu–Pu pairs at 4.23 Å, none at 4.84 Å, none at 6.09 Å, none at 6.49 Å and all at 8.66 Å", "energy_meV_per_magnetic_atom": 1.8}]}, "structure": {"cell": {"a": 6.087, "b": 6.486, "c": 9.289, "alpha": 86.86, "beta": 72.37, "gamma": 83.95}, "sites": [["Cs", "2i", 0.2183, 0.2498, 0.0611], ["Pu", "2i", 0.3086, 0.7824, 0.4534], ["B", "2i", 0.1334, 0.2476, 0.6611], ["S", "2i", 0.1533, 0.2317, 0.4476], ["S", "2i", 0.1809, 0.7388, 0.2085], ["S", "2i", 0.2938, 0.4781, 0.6897], ["S", "2i", 0.3146, 0.0007, 0.7022]], "relaxed_in": "r²SCAN", "starting_structure": "a calculated one from the Alexandria database"}, "ground_state": {"method": "r²SCAN", "program": "dft", "energy_above_hull_meV_per_atom": 31}, "notes_on_the_results": {"notes": ["By their coarse meshes of k-points, the list's energies can be several meV off.", "The runs in the list of orders had another structure, spin state or filling of the orbitals than the ground state, so their energies don't measure the coupling of its spins.", "The crystal's relaxation began in space group P2_1/m with 14 atoms in the primitive cell, and didn't keep that symmetry.", "Spins are parallel out to 4.13 Å, and opposed in all of the Pu–Pu pairs at 4.32 Å and in all at 4.35 Å. The spins form alternating (1 −1 0) layers, 4.1 Å apart.", "This is the lowest state found from 17 collinear starts. The list's distances and energies, per Pu, are from rougher runs with fewer k-points, on one structure from earlier in the search, far from the final one. With the two compared states relaxed and with the full k-points, this state lies 8.7 meV per Pu below parallel spins. The list leaves out further states, from +6.0 up.", "Parallel spins gain 67 meV per Pu by a distortion that changes the crystal's symmetry, to which an opposed order led, and the comparison allows for that. Much of that gain may come from another filling of the f orbitals, and not from the atoms' moves."]}}